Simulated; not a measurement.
{"formula": "FeAl", "space_group": "P4/mmm", "property": "relaxed structure and ground state", "method": {"name": "revPBE", "program": "dft", "in_general": "The crystal is relaxed with density functional theory in a plane-wave PAW code, using revPBE, a GGA functional, with spin. DFT starts from a learned potential's guess (PET-MAD or PET-OMat) where that lies near the starting structure, and from the starting structure too where the guess goes far. A few collinear magnetic orders are tried wherever a moment survives, and the relaxation keeps the starting symmetry unless such an order lowers it. All this is at 0 K, for perfectly ordered crystals, without zero-point energy, spin–orbit coupling, a Hubbard U or long-range dispersion forces."}, "values": {"volume_Å3_per_atom": 12.28, "density_g_per_cm3": 5.6, "formation_energy_eV_per_atom": -0.292, "band_gap_eV": 0.0, "magnetic_order": "antiferromagnetic", "net_spin_moment_μB_per_formula_unit": 0.0, "largest_atomic_spin_moment_μB": 1.24}, "structure": {"cell": {"a": 2.972, "c": 2.779}, "sites": [["Fe", "1a", 0, 0, 0], ["Al", "1d", 0.5, 0.5, 0.5]], "relaxed_in": "revPBE", "starting_structure": "a measured one from the Crystallography Open Database", "before_relaxation": {"space_group": "Pm-3m", "cell": {"a": 2.91}, "sites": [["Fe", "1a", 0, 0, 0], ["Al", "1b", 0.5, 0.5, 0.5]]}}, "measured": ["Measured at an unlisted temperature, in space group Pm-3m: a = 2.910 Å (Makhlouf et al., Journal of Magnetism and Magnetic Materials 135, 257, 1994; COD 1541193). The relaxed volume is 0.4% smaller. The relaxed crystal is less symmetric than the measured one: its cell's shape differs by strains of up to 4.5%."], "notes_on_the_results": {"notes": ["Relaxed FeAl: space group P4/mmm, 2 atoms in the primitive cell, 12.28 Å³ per atom, 5.60 g/cm³", "The crystal began in space group Pm-3m with 2 atoms in the primitive cell, and lost some of that symmetry.", "Neighbours: Fe has 8 Al at 2.52 Å and 6 Fe (2 at 2.78 and 4 at 2.97 Å). Al has 8 Fe at 2.52 Å and 6 Al (2 at 2.78 and 4 at 2.97 Å).", "Formation energy: −0.292 eV per atom, from ferromagnetic bcc Fe (space group Im-3m) and fcc Al (space group Fm-3m).", "Magnetism: antiferromagnetic, with no net moment. Spins are parallel out to 2.78 Å, and opposed in all of the Fe–Fe pairs at 2.97 Å and in all at 4.07 Å. The spins form alternating (110) layers, 2.1 Å apart. The moments within atomic spheres, whose radii are about 0.4 of each atom's shortest bond and so grow with it, are Fe ±1.24 μB.", "This is the lowest state found from 11 collinear starts. On the structure relaxed from parallel spins, rougher runs with fewer k-points give the states these energies in meV per Fe, by the share of Fe–Fe pairs that are opposed: parallel (0.8 μB on Fe), 0; 1/6 at 2.89 Å (0.8 μB on Fe), +7.1; 1/3 at 2.89 Å (0.7 μB on Fe), +19.6; this order (2/3 at 2.89 Å), +22. With each relaxed and with the full k-points, this state lies 8.3 meV per Fe below parallel spins. The list leaves out further states, from +24 up.", "This order ends lower than in the list, after a relaxation that strains the crystal by up to 3.9%.", "Band gap (revPBE): none, so it is a metal. The density of states at the Fermi level, averaged over about 0.1 eV, is 0.81 per eV per atom."]}, "run_times": {"this_calculation": ["revPBE single point, 14 runs: from 1 s (2 atoms, 500 k-points, spin-polarised) to 7 s (2 atoms, 2,048 k-points, spin-polarised, light settings) on 4 vCPUs (AMD EPYC), summing to 41 s.", "revPBE relaxation, 7 runs (spin-polarised): from 6 s (2 atoms, 4,000 k-points, 5 steps) to 18 s (8 atoms, 392 k-points, 5 steps) on 4 vCPUs (AMD EPYC), summing to 79 s.", "revPBE relaxation, 2 runs (4 atoms, spin-polarised): 9 s (4,394 k-points, 4 steps) and 9 s (4,114 k-points, 5 steps) on 16 vCPUs (AMD EPYC).", "revPBE single point with band energies (4 atoms, 4,394 k-points, bands at 375 k-points, spin-polarised): 9 s on 4 vCPUs (AMD EPYC).", "Together these used 13 vCPU-minutes."]}}